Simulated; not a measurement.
{"material": "P6₃/m Nb₃S₄(11-20) on Pnma NiGe(001)", "family": "joints between two conductors", "design": {"substrate": "NiGe", "film": "Nb3S4", "fit": 1}, "method": "One abrupt interface between two stoichiometric slabs in vacuum, at 0 K, with the film strained to the substrate. Indices are on the axes of each space group's standard setting. Each crystal was relaxed beforehand in r²SCAN+rVV10 in VASP. The learned potential PET-MAD ranked its faces and endings, and with D3 chose the arrangement, and but for magnetic metals and some other magnets set the film's thinning and inner displacements and each slab's far face, which DFT holds as they are. r²SCAN+rVV10 in our DFT code (PAW, 480 eV, dipole correction) relaxed up to 6 Å on each side of the interface, and the same atoms of each slab alone, for up to three pairs of endings. The values are those of the pair with the highest work of separation less the cost of its two cuts, which is the potential's less what the bare slabs gain in DFT.", "check_against_measurements": {"summary": "The works were compared with published values for 30 pairs. The 6 pairs of solid elements, whose values rest on estimated surface energies, were 0.27 J/m² off (root mean square), but the 24 of a metal on a carbide, nitride or boride, mostly measured as liquid drops and then raised by 28% (the median by which the solid metals' calculated surface energies exceed their liquids' measured surface tensions), were 1.3 J/m² too high on average, and their differences hardly beat predicting none (1.15 against 1.26 J/m²). The work functions of 41 faces, nearly all of elements, were 0.31 eV off, and 0.11 eV too low on average. Works between other compounds, and the distance, are unchecked. About a fifth of the library was added after this comparison: most of its magnets, ordered alloys and semimetals, every crystal of over 24 atoms, and those with Pr, Nd or a noble gas.", "properties": {"work of separation": {"bar": "missed, with an error in a change of 1.18 J/m², against a bar of 0.45 and 1.44 for predicting no change", "least_change_taken_as_resolved": "1.45 J/m²"}, "contact potential": {"bar": "missed, with an error in a change of 0.41 eV, against a bar of 0.30 and 0.82 for predicting no change", "least_change_taken_as_resolved": "0.45 eV"}}}, "warnings": ["Nothing tests how far the two crystals would react in time, or whether this interface could be grown. Other faces, endings or oxygen contents can give very different values."], "caution": "Some of these results are doubtful; see the notes after them.", "substrate": {"formula": "NiGe", "space_group": "Pnma", "lattice_lengths_A": [5.315, 3.426, 5.777], "face": "(001)", "cells_in_the_ending": 1, "outer_planes_before_relaxing": "Ge, Ni at 0.6 Å, Ni at 1.3 Å, Ge at 1.9 Å", "on_the_relaxed_bare_face": "each element's outermost atom lies at a depth of 0.0 Å for Ge and 0.7 Å for Ni", "bare_work_function_eV": 4.58}, "film": {"formula": "Nb3S4", "space_group": "P6_3/m", "lattice_lengths_A": [9.586, 9.586, 3.385], "face": "(11-20)", "cells_in_the_ending": 1, "outer_planes_before_relaxing": "S, Nb at 0.7 Å, NbS at 1.2 Å, NbS₂ at 1.9 Å (the cut goes through a plane of S₂, and leaves it partly filled, with S)", "on_the_relaxed_bare_face": "each element's outermost atom lies at a depth of 0.0 Å for S and 0.9 Å for Nb", "note": "The lattice lengths are the unstrained crystal's, and the bare levels the strained film's.", "bare_work_function_eV": 4.92}, "fit": "1 cell of Nb₃S₄(11-20) on 3 of NiGe(001), with [0001] along [010], in 54.6 Å² and 90 atoms; the film is strained by +1.2% and −4.0% in the plane and +1.1% along its normal", "values": {"work_of_separation_J_per_m2": 1.39, "shortest_distance_across_A": 2.18, "contact_potential_eV": 0.34}, "standard_errors": {}, "definitions": {"work_of_separation_J_per_m2": "The energy to part the interface into two relaxed slabs, with the film still strained.", "shortest_distance_across_A": "The shortest distance between an atom of the substrate and one of the film.", "contact_potential_eV": "The film's work function less the substrate's, on the bare faces that join."}, "search": ["the learned potential PET-MAD, with D3's dispersion, relaxed 32 placings, and has a work of separation of 1.46 J/m² for this one", "NiGe ends, before relaxing and in one cell of its face, in Ge, Ni at 0.6 Å, Ni at 1.3 Å, Ge at 1.9 Å", "Nb₃S₄ ends, before relaxing and in one cell of its face, in S, Nb at 0.7 Å, NbS at 1.2 Å, NbS₂ at 1.9 Å (the cut goes through a plane of S₂, and leaves it partly filled, with S)"], "other_endings": [], "bonding": "shortest distance across 2.18 Å (S–Ni, the film's atom first); contacts within 1.17 times their covalent radii and 0.7 Å of both atoms' shortest: S–Ni 7.3 per nm² at 2.18–2.31 Å, Nb–Ge 7.3 per nm² at 2.58–2.80 Å, Nb–Ni 3.7 per nm² at 2.95 Å", "structure": {"cell_A": [[3.426, 0.0, 0.0], [0.0, 15.946, 0.0], [0.0, 0.0, 38.4]], "symbols": "Ge Ni Ni Ge Ge Ni Ni Ge Ge Ni Ni Ge Ge Ni Ni Ge Ge Ni Ni Ge Ge Ni Ni Ge Ge Ni Ni Ge Ge Ni Ni Ge Ge Ni Ni Ge Ge Ni Ni Ge Ge Ni Ni Ge Ge Ni Ni Ge S Nb S Nb S Nb S S Nb S Nb S Nb S S Nb S Nb S Nb S S Nb S Nb S Nb S S Nb S Nb S Nb S S Nb S Nb S Nb S", "substrate_atoms": 48, "positions_from_the_learned_potential_A": [[0.86, 1.62, 6.64], [2.57, 0.12, 7.19], [2.57, 2.71, 7.77], [0.86, 4.29, 8.3], [2.57, 1.05, 9.4], [0.86, 2.65, 9.97], [0.86, 5.28, 10.62], [2.57, 3.68, 11.26], [0.86, 1.68, 12.23], [2.57, 0.1, 12.87], [2.57, 2.72, 13.52], [0.86, 4.35, 14.16], [2.57, 1.11, 15.23], [0.86, 2.65, 15.71], [0.86, 5.18, 16.44], [2.57, 3.55, 16.96], [0.86, 6.93, 6.64], [2.57, 5.44, 7.19], [2.57, 8.03, 7.77], [0.86, 9.6, 8.3], [2.57, 6.37, 9.4], [0.86, 7.96, 9.97], [0.86, 10.6, 10.62], [2.57, 8.99, 11.26], [0.86, 6.95, 12.25], [2.57, 5.37, 12.89], [2.57, 7.97, 13.56], [0.86, 9.52, 14.23], [2.57, 6.37, 15.27], [0.86, 7.98, 15.97], [0.86, 10.69, 16.54], [2.57, 9.05, 17.21], [0.86, 12.25, 6.64], [2.57, 10.75, 7.19], [2.57, 13.34, 7.77], [0.86, 14.92, 8.3], [2.57, 11.68, 9.4], [0.86, 13.28, 9.97], [0.86, 15.91, 10.62], [2.57, 14.31, 11.26], [0.86, 12.21, 12.24], [2.57, 10.59, 12.91], [2.57, 13.22, 13.51], [0.86, 14.85, 13.87], [2.57, 11.5, 15.1], [0.86, 13.2, 15.51], [0.86, 0.29, 16.82], [2.57, 14.69, 16.14], [2.57, 0.69, 31.76], [0.86, 2.24, 30.8], [2.57, 7.61, 30.63], [0.86, 15.2, 30.36], [2.57, 3.87, 31.47], [2.57, 5.44, 29.61], [2.57, 13.46, 29.91], [0.86, 1.03, 28.68], [0.86, 7.65, 28.88], [0.86, 10.39, 28.78], [2.57, 15.22, 28.15], [0.86, 5.36, 27.91], [2.57, 11.82, 27.69], [2.57, 8.18, 27.0], [0.85, 13.64, 26.98], [0.86, 9.99, 26.32], [2.57, 0.26, 25.82], [0.85, 6.79, 25.69], [2.57, 11.37, 25.2], [2.57, 13.88, 25.0], [2.57, 5.17, 25.01], [0.86, 8.66, 24.05], [0.86, 15.89, 24.05], [0.86, 2.46, 23.86], [2.57, 7.05, 23.37], [0.85, 13.57, 23.24], [2.57, 3.84, 22.73], [2.57, 0.26, 22.12], [0.85, 5.61, 22.07], [0.86, 2.01, 21.38], [2.57, 8.16, 21.06], [0.86, 14.73, 20.96], [2.57, 3.37, 20.25], [2.57, 5.96, 20.16], [2.57, 13.06, 20.55], [0.85, 0.46, 19.08], [0.85, 8.39, 19.31], [0.86, 10.55, 20.49], [2.57, 14.61, 18.72], [0.85, 5.99, 18.44], [2.57, 11.16, 18.87], [0.86, 12.65, 17.77]], "relaxed_positions_A": [[0.86, 1.62, 6.64], [2.57, 0.12, 7.19], [2.57, 2.71, 7.77], [0.86, 4.29, 8.3], [2.57, 1.05, 9.4], [0.86, 2.65, 9.97], [0.86, 5.28, 10.62], [2.57, 3.68, 11.26], [0.86, 1.69, 12.23], [2.57, 0.1, 12.88], [2.57, 2.73, 13.51], [0.86, 4.37, 14.15], [2.57, 1.14, 15.22], [0.86, 2.68, 15.67], [0.86, 5.17, 16.42], [2.57, 3.5, 17.0], [0.86, 6.93, 6.64], [2.57, 5.44, 7.19], [2.57, 8.03, 7.77], [0.86, 9.6, 8.3], [2.57, 6.37, 9.4], [0.86, 7.96, 9.97], [0.86, 10.6, 10.62], [2.57, 8.99, 11.26], [0.86, 6.96, 12.24], [2.57, 5.37, 12.87], [2.57, 7.97, 13.55], [0.86, 9.53, 14.24], [2.57, 6.35, 15.25], [0.86, 7.95, 15.97], [0.86, 10.68, 16.55], [2.57, 9.03, 17.22], [0.86, 12.25, 6.64], [2.57, 10.75, 7.19], [2.57, 13.34, 7.77], [0.86, 14.92, 8.3], [2.57, 11.68, 9.4], [0.86, 13.28, 9.97], [0.86, 15.91, 10.62], [2.57, 14.31, 11.26], [0.86, 12.22, 12.24], [2.57, 10.59, 12.9], [2.57, 13.22, 13.51], [0.86, 14.87, 13.92], [2.57, 11.49, 15.1], [0.86, 13.2, 15.56], [0.86, 0.3, 16.77], [2.57, 14.68, 16.17], [2.57, 0.71, 31.79], [0.86, 2.26, 30.84], [2.57, 7.63, 30.67], [0.86, 15.22, 30.39], [2.57, 3.88, 31.51], [2.57, 5.46, 29.65], [2.57, 13.48, 29.94], [0.86, 1.05, 28.72], [0.86, 7.67, 28.92], [0.86, 10.41, 28.81], [2.57, 15.24, 28.19], [0.86, 5.38, 27.95], [2.57, 11.84, 27.72], [2.57, 8.19, 27.04], [0.85, 13.66, 27.02], [0.86, 10.01, 26.36], [2.57, 0.27, 25.86], [0.86, 6.8, 25.72], [2.57, 11.38, 25.24], [2.57, 13.9, 25.04], [2.57, 5.19, 25.04], [0.86, 8.68, 24.09], [0.86, 15.91, 24.09], [0.86, 2.48, 23.9], [2.57, 7.06, 23.41], [0.85, 13.58, 23.28], [2.57, 3.85, 22.77], [2.57, 0.27, 22.14], [0.86, 5.62, 22.1], [0.86, 2.01, 21.41], [2.57, 8.17, 21.09], [0.86, 14.72, 21.0], [2.57, 3.38, 20.28], [2.57, 5.99, 20.16], [2.57, 13.04, 20.58], [0.86, 0.45, 19.07], [0.86, 8.36, 19.33], [0.86, 10.54, 20.53], [2.57, 14.6, 18.75], [0.86, 5.96, 18.45], [2.57, 11.13, 18.91], [0.86, 12.63, 17.79]], "largest_force_eV_per_A": 0.023}, "notes_on_the_results": {"warnings": ["The joined cell has rearranged, moving an atom of S in Nb₃S₄ by 1.5 Å, and another search could end elsewhere.", "Alone, the slab of Nb₃S₄ has rearranged, moving an atom of S by 1.8 Å. Its bare levels are that slab's, and the work is measured against it."]}, "run_times": ["structure search with the learned potential PET-MAD and D3 (90 atoms): 264 s on 16 vCPUs (AMD EPYC).", "r²SCAN+rVV10 relaxation of a slab in our DFT code, 3 runs (42 to 90 atoms): 152 to 406 s each on 16 vCPUs (Intel Xeon).", "r²SCAN+rVV10 single point of a slab in our DFT code, 3 runs (42 to 90 atoms): 47 to 212 s each on 16 vCPUs (Intel Xeon)."]}